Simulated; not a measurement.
{"formula": "Ca2AgAu4Sn3", "space_group": "P-4m2", "property": "relaxed structure and formation energy", "method": {"name": "r²SCAN", "program": "dft", "known_error": "On alloys and other crystals with few anions or none in our tests, it missed measured formation enthalpies by 0.05 eV per atom and volumes by 1.5% on average. Its competing phases and elements may have used any of our builds. Put on one zero, their energies agreed within 0.13 meV per atom in nine of ten, but about one magnetic run in fifty ended in another state."}, "notes": ["A learned potential took the relaxation's first steps, and DFT finished it. No distortion of lower symmetry was looked for, except any that an order of spins or orbitals brings, so the crystal may be unstable against one.", "The values with spin–orbit coupling rest on a further run, with no atom moved. All the others leave it out.", "The hull is built from a list of measured and predicted phases of these elements, in the same method. Most of those were relaxed by a learned potential and then loosely by DFT, which in a few left the potential's cell as it was.", "In our tests the cohesive energies of 22 transition metals missed by 0.4 eV per atom on average, and a compound carries its elements' errors in proportion.", "The states at the Fermi level are averaged over about 0.1 eV.", "A label such as Au1 counts that element's sites, in the structure's order.", "The formation energy is relative to fcc Ca, fcc Ag, fcc Au and grey Sn.", "Our list of phases has no other structure of this formula, so none was compared.", "r²SCAN puts grey tin, the reference for Sn, about 0.1 eV per atom too far below white tin, the metal (against the real difference in Mehl et al., arXiv:2010.07168). So a metal's formation energy can be about 0.1 eV too high for each Sn atom, as our fit to measured intermetallics also finds, with a wide scatter. That changes its energy above the hull only where elemental Sn is a competing phase."], "values": {"formation_energy_eV_per_atom": -0.472, "energy_above_hull_meV_per_atom": 53, "cohesive_energy_eV_per_atom": 3.52, "band_gap_eV": 0.0, "states_at_fermi_level_per_eV_per_atom": 0.37, "unenhanced_sommerfeld_coefficient_mJ_per_K2_per_mol_of_atoms": 0.88, "density_g_per_cm3": 9.37, "volume_Å3_per_atom": 23.61, "magnetic_order": "none", "formation_energy_with_spin_orbit_eV_per_atom": -0.481, "band_gap_with_spin_orbit_eV": 0.0, "states_at_fermi_level_with_spin_orbit_per_eV_per_atom": 0.37, "dimensions_of_bonding": 3, "is_polar": false, "nearest_neighbours_Å": {"Au–Sn": 2.61, "Ag–Au": 2.75, "Ca–Sn": 3.48}, "neighbours": {"Ca": "6 Sn (4 at 3.48 and 2 at 3.67 Å), 8 Au (4 at 3.50 and 4 at 3.60 Å) and 2 Ag at 3.67 Å [1 more Sn at 4.28 Å]", "Ag": "4 Au at 2.75 Å, 4 Sn at 3.23 Å and 4 Ca at 3.67 Å [distorted cuboctahedron]", "Au1 and Au2": "4 Sn at 2.74 Å, 4 Au at 3.23 Å and 4 Ca at 3.60 Å", "Au3": "3 Sn (1 at 2.61 and 2 at 2.75 Å), 2 Ag at 2.75 Å and 4 Ca at 3.50 Å", "Sn1": "4 Au at 2.75 Å, 4 Ag at 3.23 Å and 4 Ca at 3.67 Å [distorted cuboctahedron]", "Sn2": "5 Au (1 at 2.61 and 4 at 2.74 Å) and 4 Ca at 3.48 Å"}, "lowest_mixture_of_other_formulas": [{"formula": "CaAuSn", "space_group": "Pnma", "share_of_atoms": 0.486, "formation_energy_eV_per_atom": -0.802, "structure_is_from": "the Materials Project"}, {"formula": "AuSn", "space_group": "P6_3/mmc", "share_of_atoms": 0.219, "formation_energy_eV_per_atom": -0.13, "structure_is_from": "the Materials Project"}, {"formula": "Ca4Au10Sn3", "space_group": "Cmce", "share_of_atoms": 0.162, "formation_energy_eV_per_atom": -0.61, "structure_is_by_analogy": true}, {"formula": "Ag3Au", "space_group": "Pm-3m", "share_of_atoms": 0.133, "formation_energy_eV_per_atom": -0.059, "structure_is_from": "the Materials Project"}], "energy_above_that_mixture_meV_per_atom": 53}, "structure": {"cell": {"a": 4.573, "c": 11.291}, "sites": [["Ca", "2g", 0, 0.5, 0.2538], ["Ag", "1a", 0, 0, 0], ["Au", "1c", 0.5, 0.5, 0.5], ["Au", "1d", 0, 0, 0.5], ["Au", "2g", 0, 0.5, 0.8645], ["Sn", "1b", 0.5, 0.5, 0], ["Sn", "2g", 0, 0.5, 0.6332]], "relaxed_in": "r²SCAN", "before_relaxation": {"source": "a calculated one from the Alexandria database", "space_group": "P-4m2", "cell": {"a": 4.559, "c": 11.625}, "sites": [["Ca", "2g", 0, 0.5, 0.2483], ["Ag", "1a", 0, 0, 0], ["Au", "1c", 0.5, 0.5, 0.5], ["Au", "1d", 0, 0, 0.5], ["Au", "2g", 0, 0.5, 0.8604], ["Sn", "1b", 0.5, 0.5, 0], ["Sn", "2g", 0, 0.5, 0.6336]]}}, "notes_on_the_results": {"notes": ["No lower state came from starting with parallel spins."]}, "run_times": {"relaxation_and_ground_state": ["The learned potential PET-MAD, first guess at the structure, which DFT may not use (10 atoms): 19 s on 4 vCPUs (Intel Xeon).", "r²SCAN single point, 5 runs (10 atoms): from 12 s (128 k-points, light settings) to 27 s (384 k-points) on 4 vCPUs (AMD EPYC), summing to 94 s.", "r²SCAN relaxation, 2 runs (10 atoms): 14 s (196 k-points, 7 steps) and 22 s (384 k-points, 5 steps) on 16 vCPUs (AMD EPYC).", "r²SCAN single point with band energies (10 atoms, 196 k-points, bands at 93 k-points): 15 s on 16 vCPUs (AMD EPYC).", "r²SCAN single point with density of states (10 atoms, 147 k-points, 1,176-point k-mesh for the density of states): 16 s on 16 vCPUs (AMD EPYC).", "r²SCAN+SOC single point with density of states (10 atoms, 147 k-points, 1,176-point k-mesh for the density of states): 63 s on 16 vCPUs (AMD EPYC).", "Together these used 42 vCPU-minutes."]}}